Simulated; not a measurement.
{"property": "capture of carriers at a defect's level", "host": "β-Ga₂O₃", "formula": "Ga2O3", "space_group": "C2/m", "defect": "a vacancy of Ga next to an interstitial H", "symbol": "v_Ga–H_i", "level": "(+1/0)", "lies_on": "site 1 of Ga's 2 kinds (4 O at a mean 1.84 Å in the crystal)", "method": "Every value is calculated by DFT, and not measured, in our plane-wave PAW DFT code. Each is under its method's name: the screened hybrid HSE06; DD-r²SCAN, which is r²SCAN with a share of 1/ε∞ = 0.265 of unscreened exact exchange; the middle-range hybrid HISS; or plain r²SCAN, whose gap is too narrow. The cell has 170 sites, on r²SCAN's lattice, with one mean-value k-point and smooth cutoffs centred on 510 eV (HSE06 and HISS) and 540 eV (DD-r²SCAN and r²SCAN). Each charge's start came from a search of many sites, shapes and spins in r²SCAN and HSE06, on an earlier build. HSE06 relaxed those starts. To find two states that a downhill path joins, one charge's structure is then given the other charge and relaxed. Each method relaxed both states at those spins, and followed each along the line through the minima, with closed shells kept unpolarised. Lower electronic states were searched for at both minima's structures, and not at the other points. The points take a looser SCF tolerance than the default, which moved a test's energy by under 0.2 meV. Where the carrier leaves its orbital on the defect, the difference of the two curves is extended as a straight line. Levels have Kumagai and Oba's correction (Phys. Rev. B 89, 195205), and count from that method's own band edges. The ions beyond the cell are added, as a second vibration that a point charge displaces, to the relaxation energies, Huang–Rhys factors, light, barriers and cross-sections. Cross-sections follow Alkauskas, Yan and Van de Walle (Phys. Rev. B 90, 075202), on each method's anharmonic curves. All take HSE06's electron–phonon coupling with the bands within 26 meV of the edge, uncorrected for the cell's charge, and a point charge's Sommerfeld factor at HSE06's harmonic mean mass. That analysis is by our own code. There is no spin–orbit coupling, dispersion term, vibrational entropy or narrowing of the gap by vibrations.", "lab_check": {"result": "This kind missed most of the marks that were set before it was compared with measurements. Only its levels passed. The figures are HSE06's, mostly for Si, Ge and GaN, and no gate oxide or silicon nitride was checked.", "levels": "Passed in HSE06 and DD-r²SCAN, and missed in the other two. 55 of 57 were found, and missed by 0.13 eV on average (10% of the gap), and by up to 0.67. DD-r²SCAN's missed by 0.13, HISS's by 0.18 and r²SCAN's by 0.28. Differences within a host missed by 0.14 eV, which is 90% of their mean size, though those over 0.2 eV had the right sign in 93% of pairs. The only three in oxides (Ga₂O₃ and ZnO) were all about 0.4 eV too shallow (34 to 71% of their depth). HSE06's gaps of GaN and AlN are 8% too narrow, and the other hybrids' 5 to 16% too wide. Oxides' gaps may be further off.", "relaxation_energies": "Missed. 20 were too large by 0.17 eV on average (53% of the measured mean), as an offset and not a factor, and the other hybrids' were larger still. In GaN about 0.07 eV of that comes from how the measured ones are defined. Changes within a host were good to 28%, and those over 0.1 eV had the right sign in 96% of pairs. Ten phonon energies were 37% too low, largely as they leave out the ions beyond the cell.", "light": "Missed. All 16 energies were too low, by 0.45 eV on average (17%; DD-r²SCAN's missed by 12% and HISS's by 11%) and by up to 1.3 in ZnO, though changes over 0.2 eV within a host all had the right sign. Ten widths in GaN were within 11% on average, but their order was unreliable.", "cross_sections": "Missed badly. 30 of 44 got a value. The 16 that release under three times their relaxation energy were off by a median factor of 10, and by up to 10⁵. The other 14 were off by a median factor of about 6,000, and by up to 10¹⁰ or more, nearly all too low, as were all 7 at attractive centres.", "barriers": "Missed. The cross-sections' own had a value for only 11, which missed by 0.02 eV on average, or as much as their size. Of the 16 classical barriers on the curves, 8 were under 0.1 eV, and the rest were 0.12 to 2.3 eV. So a high barrier or a small cross-section here doesn't show that the real capture is slow."}, "known_error": "A random sample, of 69 levels of 25 defects, was repeated in HSE06 in a cell about twice as large, at one k-point. In gaps over 2 eV the levels moved by 0.3% of the gap on average, the relaxation energies by 1.5% of their mean and the barriers by 5% of theirs. In narrower gaps those were 1.3%, 7% and 27%, the last mostly in a few cases. Cross-sections typically moved under twofold, but at worst by over 10⁵ (in Ge). By the later, fuller set of those repeats, about one in nine distances between the minima, and one in seven Huang–Rhys factors, moved by 10% or more. Searching 26 crossings in all coordinates changed their barriers by about 20% of their mean, and lowered 5 by over 0.1 eV. In a small cell, VASP's HSE06 repeated 172 sums of the two relaxation energies to 0.3% of their mean in the wider gaps, and to 0.5% in the narrower. In one more it ended in another electronic state, and was 55% higher. A barrier that rests on an extended curve is rough. Searching 61 defects again, with three times the random moves, found a lower state at 7 of their 183 stable charges (4%).", "definitions": "Q is the mass-weighted distance along the straight line from the higher charge's minimum (x = 0) to the lower's (x = 1). A charge's relaxation energy is its energy at the other's structure above its own minimum. Its phonon energy is from the cell's curvature along Q about that minimum, and its Huang–Rhys factor counts the phonons in its relaxation. A barrier on the curves is the least classical energy at which the two states meet, with the carrier at its band's edge. Tunnelling or a crossing off the line can make a real activation energy far lower, and a repulsive centre's field adds to it. Marcus's is (released − λ)²/4λ, for the mean relaxation energy λ, where the two are within twofold. A capture is inverted if it releases more than the final charge's relaxation energy. Light's energies are vertical ones, between the level and that band's edge. They're given where they lie in the gap and both charges keep the carrier on the defect, and don't show that it glows. A width is at half height, for a Gaussian. It takes one vibration along the line for all those in the cell, and so is narrower than they would give wherever soft and stiff ones both take part. A cross-section is for direct capture by many phonons alone, into one final structure, and is the coefficient over √(3kT/m), with the density-of-states mass. It leaves out capture through excited or hydrogen-like states, other vibrations, Auger capture and light, so a real one can be far larger. The carrier is taken to be in its band, though many oxides trap holes by themselves. A host's atom between the sites, with an empty site beside it, has sometimes just swung aside by about 1 Å, with its bonds whole. A small v is a vacancy.", "notes_with_values_in_HSE06_unless_they_name_another_method": ["In this host HSE06 traps a hole with no defect, about 0.24 eV from its band's edge. So a defect binds one only by as much as its level is deeper than that.", "Some of these results are doubtful; see the notes after them."], "band_gap_eV": {"HSE06": 4.21, "DD-r²SCAN": 5.54, "HISS": 5.39, "r²SCAN": 3.02}, "level_above_valence_band_eV": {"HSE06": 0.94, "DD-r²SCAN": 1.74, "HISS": 1.58, "r²SCAN": 0.15}, "distance_between_the_minima_u½Å": {"HSE06": 2.45, "DD-r²SCAN": 2.52, "HISS": 2.56, "r²SCAN": 2.2}, "longest_move_of_an_atom_Å": {"HSE06": 0.18, "DD-r²SCAN": 0.19, "HISS": 0.18, "r²SCAN": 0.16}, "part_of_each_relaxation_energy_from_ions_beyond_the_cell_eV": 0.3, "states": [{"charge": 1, "net_spin_μB": 1, "structure_in_HSE06": "One H lies between the sites, with 1 O at 0.96 Å. A 4-fold site of Ga is empty, 0.96 Å from the H.", "relaxation_is_a_rough_one_from_an_extended_curve_in": "r²SCAN", "relaxation_energy_eV": {"HSE06": 1.17, "DD-r²SCAN": 1.36, "HISS": 1.42, "r²SCAN": 0.78}, "phonon_energy_meV": {"HSE06": 36, "DD-r²SCAN": 37, "HISS": 37, "r²SCAN": 33}, "Huang_Rhys_factor": {"HSE06": 28.0, "DD-r²SCAN": 32.0, "HISS": 34.0, "r²SCAN": 18.0}}, {"charge": 0, "net_spin_μB": 2, "structure_in_HSE06": "One H lies between the sites, with 1 O at 0.97 Å. A 4-fold site of Ga is empty, 0.94 Å from the H.", "relaxation_energy_eV": {"HSE06": 1.26, "DD-r²SCAN": 1.44, "HISS": 1.5, "r²SCAN": 0.9}, "phonon_energy_meV": {"HSE06": 40, "DD-r²SCAN": 41, "HISS": 41, "r²SCAN": 37}, "Huang_Rhys_factor": {"HSE06": 28.0, "DD-r²SCAN": 32.0, "HISS": 33.0, "r²SCAN": 20.0}}], "electron_capture": {"reaction": "v_Ga–H_i(+1) + e⁻ → v_Ga–H_i(0)", "centre": "attractive", "energy_released_eV": {"HSE06": 3.26, "DD-r²SCAN": 3.8, "HISS": 3.81, "r²SCAN": 2.87}, "barrier_rests_on_an_extended_curve_in": "HSE06, DD-r²SCAN, HISS and r²SCAN", "barrier_on_the_curves_eV": {"HSE06": "0.7 to 1.0, by whether the extension is straight or follows the carrier's eigenvalue, whose 0.7 is usually the nearer", "r²SCAN": "0.7 to 1.4, by whether the extension is straight or follows the carrier's eigenvalue, whose 0.7 is usually the nearer"}, "Marcus's_barrier_eV": {"HSE06": 0.86, "DD-r²SCAN": 1.03, "HISS": 0.94, "r²SCAN": 1.23}, "emitted_light_eV": {"HSE06": 2.0, "DD-r²SCAN": 2.36, "HISS": 2.31, "r²SCAN": 1.97}, "its_width_at_0_K_eV": {"HSE06": 0.51, "DD-r²SCAN": 0.6, "HISS": 0.61, "r²SCAN": 0.45}, "absorbed_light_that_frees_the_carrier_eV": {"DD-r²SCAN": 5.16, "HISS": 5.23}, "doubts_on_the_cross_section": "An attractive centre often captures much faster through its hydrogen-like states.", "direct_multiphonon_cross_section_at_300_K_cm²": {"DD-r²SCAN": 2.2e-24, "HISS": 1.3e-23}, "its_range_among_the_hybrids_in_decades": 0.8, "in_HSE06": {"coupling_eV_per_u½Å": 0.014, "coupling_taken_at": "v_Ga–H_i(0)", "Sommerfeld_factor_at_300_K": 7.7}}, "hole_capture": {"reaction": "v_Ga–H_i(0) + h⁺ → v_Ga–H_i(+1)", "centre": "neutral", "energy_released_eV": {"HSE06": 0.94, "DD-r²SCAN": 1.74, "HISS": 1.58, "r²SCAN": 0.15}, "barrier_rests_on_an_extended_curve_in": "DD-r²SCAN, HISS and r²SCAN", "barrier_on_the_curves_eV": {"HSE06": 0.01, "DD-r²SCAN": 0.03, "HISS": 0.0}, "Marcus's_barrier_eV": {"HSE06": 0.02, "DD-r²SCAN": 0.02, "HISS": 0.0, "r²SCAN": 0.14}, "emitted_light_eV": {"DD-r²SCAN": 0.39, "HISS": 0.16}, "absorbed_light_that_frees_the_carrier_eV": {"HSE06": 2.21, "DD-r²SCAN": 3.18, "HISS": 3.08, "r²SCAN": 1.05}, "doubts_on_the_cross_section": "The coupling along the line is very weak, as it is where symmetry forbids it, so other vibrations, or a band just past the edge, may carry the capture.", "direct_multiphonon_cross_section_at_300_K_cm²": {"HSE06": 6.6e-18, "DD-r²SCAN": 5e-18, "HISS": 9.6e-18, "r²SCAN": 4.2e-20}, "its_range_among_the_hybrids_in_decades": 0.3, "in_HSE06": {"coupling_eV_per_u½Å": 0.0006, "coupling_taken_at": "v_Ga–H_i(+1)", "Sommerfeld_factor_at_300_K": 1.0, "coefficient_at_300_K_cm³_per_s": 4e-11, "cross_section_cm²": {"150 K": 9.8e-18, "450 K": 5e-18}, "its_activation_energy_near_300_K_eV": -0.02}}, "agreement_between_methods": {"the_level_lies": {"in the gap's lower half": "HSE06, DD-r²SCAN, HISS and r²SCAN"}, "the_lower_barrier_on_the_curves_is": {"the hole's": "DD-r²SCAN and HISS"}, "the_electron's_capture_is": {"inverted": "HSE06, DD-r²SCAN, HISS and r²SCAN"}, "the_hole's_capture_is": {"not inverted": "HSE06 and r²SCAN", "inverted": "DD-r²SCAN and HISS"}, "range_of_λ_among_the_hybrids_as_percent_of_its_mean": 18}, "atoms_in_HSE06": {"orbital_that_takes_the_carrier": "By Löwdin's projections at x = 0.5 and one k-point, which can make like atoms differ, it has 74% on O4 (mostly p), 6% on O5 (mostly p) and 6% on O6 (mostly p), and 4% on the half of the atoms that is furthest from the defect.", "bonds_and_near_distances_that_change_most_Å_from_+1_to_0": ["O4–Ga2 2.062 → 1.935", "O4–Ga3 2.061 → 1.934", "Ga1–O4 2.011 → 1.891", "O9–Ga2 1.902 → 1.977", "Ga1–O8 1.907 → 1.981", "Ga3–O10 1.902 → 1.974", "O3–O2 2.985 → 3.019", "O4–O2 3.052 → 3.075", "O1–O4 3.374 → 3.353"], "shortest_distances_between_a_vacancy's_neighbours_Å": ["O–O 2.98 → 3.02 (3.04 in the perfect crystal)", "O–O 3.01 → 3.03 (2.95 in the perfect crystal)", "O–O 3.02 → 3.03 (2.95 in the perfect crystal)", "O–O 3.05 → 3.08 (2.96 in the perfect crystal)", "O–O 3.06 → 3.08 (2.96 in the perfect crystal)", "O–O 3.37 → 3.35 (3.20 in the perfect crystal)"], "columns": "atom | place at x = 0, in Å from the defect's middle | move to x = 1, in Å | moments at x = 0 and 1, in μB | Bader charges likewise", "nearest_atoms": ["H1 | -0.04 -0.01 -0.48 | -0.18 0.01 0.05 | 0.00 0.00 | 0.62 0.63", "O1 | -0.45 0.00 -1.35 | -0.03 0.01 -0.01 | 0.00 0.00 | -1.29 -1.30", "O2 | 1.03 1.50 0.82 | 0.03 0.02 -0.04 | 0.82 0.83 | -0.76 -0.75", "O3 | 1.03 -1.49 0.81 | 0.03 -0.01 -0.03 | 0.82 0.83 | -0.75 -0.75", "O4 | -1.42 0.01 1.88 | 0.03 0.00 -0.01 | -0.81 0.01 | -0.78 -1.31", "Ga1 | -3.24 0.01 1.03 | 0.13 0.00 0.04 | -0.01 0.00 | 2.05 2.04", "Ga2 | -1.47 -1.57 3.22 | -0.01 0.11 -0.08 | -0.01 0.00 | 2.05 2.04", "Ga3 | -1.47 1.58 3.22 | -0.01 -0.11 -0.08 | -0.01 0.00 | 2.05 2.04", "O5 | -3.34 -1.50 2.51 | -0.05 -0.07 0.00 | -0.04 0.00 | -1.32 -1.35", "O6 | -3.35 1.52 2.51 | -0.04 0.07 0.00 | -0.04 0.00 | -1.33 -1.35", "O7 | -1.75 0.00 4.33 | -0.05 0.00 0.06 | -0.04 0.00 | -1.32 -1.35", "O8 | -5.13 0.01 0.77 | 0.06 0.00 0.01 | 0.00 0.00 | -1.34 -1.33", "O9 | -1.78 -3.06 4.36 | 0.02 0.05 -0.03 | 0.00 0.00 | -1.34 -1.34", "O10 | -1.79 3.06 4.36 | 0.02 -0.05 -0.03 | 0.00 0.00 | -1.34 -1.34"]}, "curves_in_HSE06": {"columns": "x | Q in u½Å | the cell's energy in eV above its own minimum, of v_Ga–H_i(+1) | of v_Ga–H_i(0). Brackets mark a point that the curve leaves out, as one charge's electrons are changing their state there or before it, and a dash one that wasn't obtained.", "points": ["-1.68 | -4.13 | 2.598 | (4.336)", "-1.23 | -3.02 | 1.399 | (3.015)", "-0.81 | -1.97 | 0.599 | (2.097)", "-0.39 | -0.95 | 0.140 | (1.493)", "0.00 | 0.00 | 0.000 | 0.967", "0.25 | 0.61 | 0.058 | 0.579", "0.50 | 1.23 | 0.230 | 0.266", "0.75 | 1.84 | 0.511 | 0.068", "1.00 | 2.45 | 0.878 | 0.000", "1.36 | 3.33 | (1.203) | 0.151", "1.71 | 4.19 | – | 0.613", "2.06 | 5.05 | – | 1.414", "2.42 | 5.92 | – | 2.617"]}, "host_crystal": {"primitive_cell_Å": ["0.0000 3.0398 0.0000", "-1.3888 0.0000 5.6410", "6.1283 -1.5199 0.0022"], "supercell_matrix": [[-2, -2, -1], [-4, 1, 0], [1, -1, -2]], "nearest_image_Å": 12.6, "means_over_directions_in_r²SCAN": {"optical_permittivity": 3.78, "static_permittivity": 11.0, "mean_longitudinal_optical_phonon_meV": 80}, "masses_of_one_band_and_valley_in_HSE06": {"electron": {"density_of_states": 0.27, "harmonic_mean": 0.27}, "hole": {"density_of_states": 3.7, "harmonic_mean": 3.6}}}, "notes_on_the_results": {"notes_with_values_in_HSE06_unless_they_name_another_method": ["This v_Ga–H_i(+1) lies 1.02 eV above the lowest that was found at that charge, and so is metastable. The level between the two charges' lowest states is at 1.96 eV from the valence band's edge.", "v_Ga–H_i(+1) has opposed moments, and may be a broken-symmetry stand-in for its true spin state.", "v_Ga–H_i(0) is never the lowest charge (a negative U), by at least 0.43 eV: +1 and -1 are equal at 1.53 eV from the valence band's edge.", "In the search for starts v_Ga–H_i(0) had another spin within 0.1 eV, so its spin is undecided.", "In HSE06, DD-r²SCAN, HISS and r²SCAN v_Ga–H_i(0) changes its electronic state on the way to the conduction band, probably as its remaining hole hops to the carrier's atom. Its curve is extended from before that change."]}, "run_times": ["HSE06 relaxation and search for lower electronic states in our DFT code, 4 runs (170 atoms): 27 to 40 s each on one H100.", "HSE06 in our DFT code: both charges' relaxations, the points of both curves, and the searches for lower electronic states (170 atoms): 285 s on one H100.", "HSE06 relaxation of the perfect supercell, and band edges in the primitive cell, in our DFT code (170 atoms): 19 s on one H200.", "HSE06 electron–phonon couplings with the band edges in our DFT code (170 atoms): 220 s on one H100.", "DD-r²SCAN in our DFT code: both charges' relaxations, the points of both curves, and the searches for lower electronic states (170 atoms): 391 s on one H100.", "DD-r²SCAN relaxation of the perfect supercell, and band edges in the primitive cell, in our DFT code (170 atoms): 17 s on one H200.", "HISS in our DFT code: both charges' relaxations, the points of both curves, and the searches for lower electronic states (170 atoms): 364 s on one H100.", "HISS relaxation of the perfect supercell, and band edges in the primitive cell, in our DFT code (170 atoms): 51 s on one H200.", "r²SCAN in our DFT code: both charges' relaxations, the points of both curves, and the searches for lower electronic states (170 atoms): 1,433 s on 32 vCPUs (AMD EPYC 9755).", "r²SCAN relaxation of the perfect supercell, and band edges in the primitive cell, in our DFT code (170 atoms): 20 s on 32 vCPUs (AMD EPYC)."]}